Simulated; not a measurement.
{"formula": "KNaS2O7", "space_group": "P-1", "property": "Bader charges", "method": {"name": "r²SCAN, with Bader's analysis of the density", "program": "our DFT code", "known_error": "In our tests on over 100 crystals, our DFT code's and VASP's mean charges of an element differed by 0.01 e in the median, and by about 0.3 e at most, in perchlorates, where our DFT code's match a calculation with all the electrons."}, "notes": ["Sites are numbered by element in the order of the structure's list, and are given only where an element's atoms differ by 0.05 e or more.", "A Bader charge is not an oxidation state: in a salt it's usually smaller, and in an alloy it also counts how the atoms share the space.", "Our own script averages the atoms' charges, and gives any maximum of the density on a bond between two like atoms of a non-metal or metalloid to those atoms.", "The remaining notes are on the crystal's structure and ground state.", "The gap in r²SCAN is typically 20 to 30% too narrow, by our tests."], "values": {"mean_charges_e": {"K": 0.91, "Na": 0.91, "S": 3.99, "O": -1.4}, "charges_of_unlike_sites_e": {"O1": -1.43, "O2": -1.43, "O3": -1.41, "O4": -1.41, "O5": -1.28, "O6": -1.42, "O7": -1.42}, "mean_basin_volumes_Å3": {"K": 19.8, "Na": 8.5, "S": 3.8, "O": 16.7}}, "structure": {"cell": {"a": 5.887, "b": 7.161, "c": 7.41, "alpha": 100.98, "beta": 90.63, "gamma": 95.45}, "sites": [["K", "2i", 0.2179, 0.2778, 0.4333], ["Na", "2i", 0.1952, 0.1516, 0.9003], ["S", "2i", 0.2808, 0.671, 0.9039], ["S", "2i", 0.2982, 0.7787, 0.3067], ["O", "2i", 0.1087, 0.8953, 0.3085], ["O", "2i", 0.1073, 0.8019, 0.8943], ["O", "2i", 0.2266, 0.4815, 0.7964], ["O", "2i", 0.2804, 0.6544, 0.4394], ["O", "2i", 0.2682, 0.6217, 0.1126], ["O", "2i", 0.4804, 0.1154, 0.6952], ["O", "2i", 0.4898, 0.2436, 0.1134]], "relaxed_in": "r²SCAN", "starting_structure": "a calculated one from the Materials Project"}, "ground_state": {"method": "r²SCAN", "program": "our DFT code", "energy_above_hull_meV_per_atom": 0, "magnetic_order": "none"}, "run_times": {"this_property": ["Our DFT code, r²SCAN single point with Bader charges (22 atoms, 144 k-points): 19 s on 16 vCPUs (AMD EPYC)."]}}